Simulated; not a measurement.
{"material": "amorphous SiO₂/largely crystalline HfO₂ with an oxide layer of 75% Th and 25% Sr", "family": "dipole layers between amorphous silica and largely crystalline hafnia", "design": {"dopant": "Sr", "codopant": "Th", "share": 75}, "added_cations_1e14_per_cm2": {"Sr": 1.81, "Th": 5.44}, "method": "Learned potentials made this structure. NEP89 quenched the two films, and PET-MAD relaxed them, and then, with every mass set to 25 u, melted the middle of the stack at 5000 K, held it at 3200 K for 4.5 ps, cooled it to 1400 K in 9 ps and then to 100 K, and relaxed it. r²SCAN at 500 eV (PAW, Γ point, dipole correction) then relaxed it for up to 12 steps, towards 0.12 eV/Å. Atoms tagged 0 stayed where the potentials put them, and those tagged 2 moved as one body. The undoped stacks' and crystalline oxides' values were calculated beforehand in the DFT code, with the same PAW files. A threshold shift is the vacuum step of a blank, which is the same stack with a layer of HfO₂, less this stack's.", "check_against_measurements": "This method missed its check: for six elements, differences between mean shifts were 0.32 V off, where 0.25 was allowed and predicting no change gives 0.44. That supports a large change's direction, and not its size. The other quantities are unchecked. Measured with Sr alone, in other stacks: the most negative of five caps of unknown dose (Kirsch et al., Applied Physics Letters, 2008), whose shifts were 0.25 to 0.6 V in size (Sivasubramani et al., VLSI Symposium 2007). No measured shift was compared for Th.", "limits": "There is no silicon channel, gate metal or fixed charge, and the layer was put at the interface by hand. The potentials have no explicit long-range electrostatics. PET-MAD's energies favour large dipoles more than r²SCAN's do, so it probably exaggerates differences between layers. The slab's free faces can set its gap. The melt's height is fixed by an assumed volume for each oxide, which the added thickness mostly repeats.", "note": "This is one small glass. Its step scatters from glass to glass by 0.6 to 1.2 V, depending on the layer, so only the mean of many is a prediction. A state's shares are as the DFT code divides it among the atoms, and another division would give other shares.", "zero_of_the_shifts": "The blank only adds HfO₂ to HfO₂, which should shift nothing, yet its vacuum step lies 0.26 ± 0.05 V from that of the stack with no layer, for an unknown cause. So the zero of these shifts is unsure by about that much, and those from the blank were mostly more negative than the measured ones.", "threshold_shift_of_all_cells_V": {"mean": -0.555, "standard_error": 0.072, "cells": 128, "mean_from_the_stack_with_no_layer": -0.291}, "r2SCAN": {"vacuum_step_hafnia_less_silica_eV": -0.572, "slab_gap_eV": 4.322, "highest_filled_state_shares": {"O": 0.91, "Si": 0.01, "Hf": 0.01, "Th": 0.07, "Sr": 0.0}, "lowest_empty_state_shares": {"O": 0.4, "Si": 0.0, "Hf": 0.55, "Th": 0.05, "Sr": 0.0}, "threshold_shift_V": -1.334, "largest_force_left_eV_per_angstrom": 0.096, "dopants": {"Sr": {"effective_coordination_number": 5.82, "oxygen_bond_angstrom": 2.553, "share_of_its_oxygens_on_Si": 0.54, "share_of_its_oxygens_on_Hf": 0.54}, "Th": {"effective_coordination_number": 5.76, "oxygen_bond_angstrom": 2.329, "share_of_its_oxygens_on_Si": 0.3, "share_of_its_oxygens_on_Hf": 0.63}}, "Si_O_Si_bridges": 43, "oxygens_on_one_Si": 10, "O_O_bonds": 0}, "structure_from_the_learned_potentials": {"cell_angstrom": [10.5, 10.5, 29.0], "elements": "O O O O O Si O Si O O O O Si O Si O Si O Si O O O O Si O Si Si Si O Si O O O Si O Si Si O Si Si O O Si O O Si O Si O O O O O O O Si Si O O O O Si O O O O O O Si O O Si O Hf O O O O Hf Hf O O Hf O O Hf O O Hf O Hf O O O O O Hf O Hf O O O O O O O Hf O O O Hf Hf Hf O O Hf O Hf Hf O O O Hf Hf Hf O O O O O O Hf Hf Hf O O Hf O O O O O O Hf O Th Th O O Sr O O Th Sr O O O O O O O O O Th Th Th", "tags": "0001011101010110011000000001011011100000001011011100110001011111101111011222212112112211212122221211222212212112211212122211112221121112111112121111111111111111111111", "positions_angstrom": [[1.98, 3.914, 7.764], [7.871, 2.614, 7.882], [5.545, 5.747, 6.386], [3.032, 2.727, 10.129], [4.013, 0.08, 5.806], [4.828, 10.265, 9.461], [5.127, 3.361, 13.481], [2.235, 5.33, 13.559], [9.98, 6.447, 5.004], [0.802, 3.371, 11.383], [4.756, 4.007, 8.154], [7.726, 0.132, 11.99], [0.583, 4.335, 8.494], [8.281, 8.845, 9.949], [6.567, 6.243, 11.931], [0.914, 9.46, 8.744], [7.845, 2.907, 6.267], [1.236, 0.965, 10.322], [2.031, 10.487, 9.328], [8.814, 4.104, 5.746], [8.344, 1.584, 5.432], [6.611, 7.559, 8.063], [1.002, 4.284, 5.35], [5.262, 9.753, 6.422], [1.362, 9.98, 6.23], [8.335, 0.04, 5.954], [10.143, 5.045, 5.845], [1.9, 2.195, 11.197], [5.351, 8.254, 5.798], [8.557, 4.014, 11.82], [2.121, 1.486, 12.63], [2.798, 0.661, 8.057], [1.073, 5.886, 12.492], [8.781, 10.134, 10.87], [3.975, 8.702, 15.561], [9.176, 7.733, 5.643], [5.084, 4.227, 6.584], [10.095, 8.07, 6.939], [2.203, 3.553, 6.176], [0.196, 9.522, 7.295], [6.27, 3.27, 6.016], [4.989, 9.603, 8.009], [7.33, 0.152, 13.607], [9.394, 0.018, 7.209], [8.977, 0.85, 9.786], [4.536, 2.966, 9.509], [2.123, 1.965, 5.871], [4.627, 4.245, 12.248], [0.219, 0.688, 14.477], [3.027, 4.354, 12.478], [6.756, 10.362, 6.293], [8.835, 9.25, 5.025], [7.271, 4.846, 12.362], [9.479, 5.294, 11.337], [10.26, 2.956, 8.666], [2.582, 0.539, 6.458], [6.294, 7.138, 6.516], [6.815, 6.691, 10.408], [7.734, 7.048, 5.835], [7.55, 1.616, 14.28], [8.234, 3.197, 10.461], [0.566, 4.965, 11.255], [5.754, 10.206, 13.731], [4.999, 5.875, 12.212], [3.352, 9.933, 10.109], [10.331, 5.324, 7.447], [5.146, 1.4, 9.409], [1.014, 5.279, 9.744], [8.822, 2.356, 9.199], [5.179, 3.738, 10.791], [3.7, 4.014, 5.768], [6.87, 8.097, 9.591], [8.749, 2.415, 20.335], [1.828, 7.544, 22.468], [5.325, 0.862, 23.996], [0.077, 1.175, 22.169], [5.324, 3.669, 23.934], [9.135, 4.791, 19.432], [8.828, 2.294, 22.463], [3.327, 9.067, 19.852], [0.1, 1.955, 18.595], [1.825, 0.862, 23.991], [3.429, 3.881, 19.901], [5.31, 8.213, 20.102], [5.329, 8.922, 23.942], [5.328, 7.546, 22.472], [9.265, 3.306, 13.048], [5.33, 2.815, 20.195], [3.578, 10.21, 23.567], [1.855, 7.697, 20.382], [0.079, 10.212, 23.565], [4.238, 5.552, 19.483], [3.577, 1.176, 22.176], [8.828, 6.109, 23.993], [5.322, 6.108, 23.996], [7.081, 8.954, 21.991], [2.262, 8.083, 16.324], [0.077, 6.428, 22.174], [8.619, 1.264, 18.556], [2.814, 6.121, 16.717], [1.826, 6.108, 23.989], [3.577, 6.429, 22.173], [1.824, 3.669, 23.928], [7.076, 6.43, 22.18], [3.318, 8.245, 18.086], [3.57, 3.698, 21.978], [0.074, 4.958, 23.558], [6.752, 0.276, 19.054], [0.077, 8.949, 21.988], [8.843, 7.758, 20.326], [0.15, 3.538, 19.843], [3.573, 4.958, 23.56], [5.326, 2.294, 22.467], [6.808, 5.486, 18.792], [1.651, 4.599, 19.011], [7.078, 10.212, 23.572], [8.336, 9.578, 14.323], [1.826, 2.294, 22.46], [7.231, 8.846, 19.626], [1.83, 8.92, 23.937], [8.826, 3.67, 23.932], [0.072, 3.7, 21.975], [1.951, 4.323, 16.925], [5.301, 1.613, 18.409], [0.151, 8.554, 19.623], [7.128, 2.754, 18.204], [7.075, 3.703, 21.981], [7.077, 1.179, 22.182], [8.829, 8.921, 23.945], [8.99, 1.195, 16.619], [1.699, 10.12, 16.796], [7.075, 4.959, 23.564], [7.265, 3.957, 19.854], [1.955, 1.104, 18.144], [0.301, 7.859, 17.738], [8.832, 0.863, 23.993], [1.046, 10.123, 13.061], [1.734, 2.318, 16.393], [1.895, 2.462, 20.406], [1.464, 10.106, 19.539], [0.028, 4.482, 16.927], [3.586, 8.952, 21.986], [9.048, 7.303, 15.689], [8.828, 7.548, 22.473], [1.576, 4.428, 14.727], [10.059, 2.778, 15.093], [6.384, 3.308, 15.354], [3.812, 0.37, 18.952], [0.82, 8.63, 14.584], [3.565, 0.927, 14.781], [6.876, 7.444, 12.93], [5.22, 1.64, 16.45], [5.067, 6.662, 17.797], [9.319, 7.374, 13.312], [5.796, 9.191, 10.25], [5.846, 5.286, 16.206], [3.492, 2.868, 18.15], [2.927, 9.518, 13.055], [3.04, 6.61, 14.06], [7.154, 7.932, 17.902], [8.363, 4.21, 15.692], [10.102, 9.595, 11.718], [9.157, 9.856, 18.82], [9.726, 9.508, 16.094], [4.613, 8.228, 13.508], [8.69, 5.924, 17.274]]}, "structure_after_r2SCAN": {"cell_angstrom": [10.5, 10.5, 29.0], "elements": "O O O O O Si O Si O O O O Si O Si O Si O Si O O O O Si O Si Si Si O Si O O O Si O Si Si O Si Si O O Si O O Si O Si O O O O O O O Si Si O O O O Si O O O O O O Si O O Si O Hf O O O O Hf Hf O O Hf O O Hf O O Hf O Hf O O O O O Hf O Hf O O O O O O O Hf O O O Hf Hf Hf O O Hf O Hf Hf O O O Hf Hf Hf O O O O O O Hf Hf Hf O O Hf O O O O O O Hf O Th Th O O Sr O O Th Sr O O O O O O O O O Th Th Th", "tags": "0001011101010110011000000001011011100000001011011100110001011111101111011222212112112211212122221211222212212112211212122211112221121112111112121111111111111111111111", "positions_angstrom": [[1.98, 3.914, 7.764], [7.871, 2.614, 7.882], [5.545, 5.747, 6.386], [3.016, 2.781, 10.012], [4.013, 0.08, 5.806], [4.842, 10.258, 9.463], [4.943, 3.5, 13.456], [2.188, 5.664, 13.321], [9.98, 6.447, 5.004], [0.756, 3.452, 11.184], [4.756, 4.007, 8.154], [7.708, 0.234, 11.73], [0.583, 4.335, 8.494], [8.308, 8.849, 9.871], [6.621, 6.254, 11.911], [0.914, 9.46, 8.744], [7.845, 2.907, 6.267], [1.298, 0.958, 10.373], [2.042, 10.479, 9.33], [8.814, 4.104, 5.746], [8.344, 1.584, 5.432], [6.611, 7.559, 8.063], [1.002, 4.284, 5.35], [5.262, 9.753, 6.422], [1.362, 9.98, 6.23], [8.335, 0.04, 5.954], [10.143, 5.045, 5.845], [1.904, 2.324, 11.101], [5.351, 8.254, 5.798], [8.569, 4.031, 11.764], [2.167, 1.79, 12.578], [2.798, 0.661, 8.057], [0.908, 6.031, 12.325], [8.833, 10.162, 10.744], [4.348, 8.657, 15.307], [9.176, 7.733, 5.643], [5.084, 4.227, 6.584], [10.095, 8.07, 6.939], [2.203, 3.553, 6.176], [0.196, 9.522, 7.295], [6.27, 3.27, 6.016], [4.989, 9.603, 8.009], [7.278, 0.425, 13.315], [9.394, 0.018, 7.209], [9.082, 0.835, 9.645], [4.55, 2.98, 9.498], [2.123, 1.965, 5.871], [4.551, 4.367, 12.188], [0.189, 0.943, 14.274], [2.948, 4.634, 12.269], [6.756, 10.362, 6.293], [8.835, 9.25, 5.025], [7.274, 4.831, 12.365], [9.377, 5.303, 11.08], [10.26, 2.956, 8.666], [2.582, 0.539, 6.458], [6.294, 7.138, 6.516], [6.868, 6.666, 10.373], [7.734, 7.048, 5.835], [7.398, 1.951, 13.79], [8.201, 3.101, 10.485], [0.477, 5.047, 11.117], [5.724, 10.442, 13.385], [5.043, 5.952, 12.138], [3.362, 9.888, 10.085], [10.331, 5.324, 7.447], [5.14, 1.395, 9.43], [1.035, 5.384, 9.653], [8.828, 2.355, 9.186], [5.149, 3.766, 10.781], [3.7, 4.014, 5.768], [6.901, 8.08, 9.58], [8.962, 2.904, 19.889], [2.071, 8.016, 22.024], [5.568, 1.333, 23.552], [0.32, 1.646, 21.725], [5.567, 4.14, 23.49], [9.348, 5.288, 19.246], [9.071, 2.766, 22.019], [3.6, 9.466, 19.425], [0.323, 2.271, 18.176], [2.068, 1.333, 23.547], [3.738, 4.389, 19.516], [5.562, 8.627, 19.712], [5.572, 9.393, 23.498], [5.572, 8.017, 22.028], [9.43, 3.521, 12.984], [5.58, 3.211, 19.818], [3.821, 10.682, 23.123], [2.094, 8.129, 19.959], [0.322, 10.684, 23.121], [4.83, 5.873, 19.005], [3.82, 1.647, 21.732], [9.071, 6.58, 23.549], [5.566, 6.579, 23.551], [7.324, 9.425, 21.546], [2.444, 8.479, 15.982], [0.32, 6.899, 21.729], [8.811, 1.689, 18.222], [2.932, 6.517, 16.386], [2.069, 6.58, 23.545], [3.82, 6.9, 21.729], [2.067, 4.14, 23.484], [7.32, 6.901, 21.736], [3.57, 8.569, 17.719], [3.814, 4.17, 21.534], [0.318, 5.429, 23.114], [6.972, 0.697, 18.689], [0.32, 9.42, 21.543], [9.076, 8.18, 19.886], [0.429, 4.003, 19.282], [3.816, 5.43, 23.115], [5.569, 2.765, 22.022], [7.205, 5.828, 18.011], [2.029, 5.183, 18.76], [7.322, 10.683, 23.127], [8.251, 9.91, 14.134], [2.069, 2.765, 22.016], [7.452, 9.276, 19.213], [2.074, 9.391, 23.493], [9.069, 4.141, 23.488], [0.315, 4.171, 21.531], [2.318, 4.692, 16.677], [5.535, 2.034, 18.05], [0.398, 9.018, 19.276], [7.337, 3.175, 17.815], [7.318, 4.174, 21.536], [7.32, 1.651, 21.738], [9.072, 9.392, 23.501], [9.011, 1.597, 16.261], [2.059, 10.498, 16.413], [7.318, 5.43, 23.12], [7.464, 4.455, 19.396], [2.217, 1.479, 17.76], [0.521, 8.261, 17.378], [9.075, 1.334, 23.549], [1.105, 10.378, 12.931], [2.011, 2.692, 16.012], [2.124, 2.919, 19.943], [1.724, 10.526, 19.151], [0.358, 4.649, 17.047], [3.829, 9.423, 21.542], [9.176, 7.655, 15.38], [9.072, 8.019, 22.029], [1.61, 4.866, 14.596], [10.362, 3.083, 15.01], [6.684, 3.71, 15.061], [4.067, 0.765, 18.529], [0.858, 8.924, 14.38], [3.857, 1.384, 14.394], [6.961, 7.493, 12.842], [5.475, 2.059, 16.105], [5.356, 7.097, 17.188], [9.393, 7.608, 13.077], [5.797, 9.154, 10.247], [5.632, 5.561, 15.625], [3.722, 3.338, 17.76], [2.994, 9.847, 13.04], [2.938, 7.017, 13.639], [7.39, 8.42, 17.468], [8.717, 4.648, 15.531], [10.126, 9.672, 11.629], [9.39, 10.278, 18.426], [9.69, 9.821, 15.82], [4.68, 8.458, 13.164], [9.193, 6.356, 17.082]]}, "run_times": ["melt and quench of 2 cells with the learned potential PET-MAD, 64 runs (166 atoms): 2,112 to 5,669 s each on 4 vCPUs (AMD EPYC, Intel Xeon).", "r²SCAN relaxation, 128 runs (166 atoms): 172 to 1,540 s each on 16 vCPUs (AMD EPYC, Intel Xeon).", "HSE06 single point, 4 runs (166 atoms): 456 to 964 s each on 16 vCPUs (AMD EPYC, Intel Xeon)."]}